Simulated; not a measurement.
{"material": "amorphous Sn₀.₆Nb₀.₄O₂.₂ on monolayer WS₂", "family": "amorphous insulators on monolayer channels", "design": {"channel": "WS2", "host": "Sn", "guest": "Nb", "share": 0.4, "nitrogen": 0}, "what": "one cell of amorphous Sn₀.₆Nb₀.₄O₂.₂", "formula": "Nb14Sn21O77", "method": "Quenched from the melt with the learned potential PET-MAD, which also gave the vibrations, and relaxed with its cell in r²SCAN (our DFT code). The gap with vibrations is from one snapshot, so its difference from the gap at rest is noisy. A gap is at Γ. It passes over one filled level for every 20 anions, and up to as many empty ones that are spread over fewer than ten atoms. The optical permittivity is from r²SCAN in VASP.", "check_against_measurements": {"summary": "This method failed its check, against 20 barriers for holes by photoemission on MoS₂ and WS₂ of one or more layers. A change of insulator was 1.31 eV off (root mean square), where 0.5 was allowed and predicting no change gives 1.28. The values were 1.0 eV off, and the worst, one each of TiO₂ and ZnO, 2.5 eV. Three changes of channel on silica were 0.95 eV off, against 0.57. Six conduction edges by internal photoemission were from 0.4 eV too low to 1.4 eV too high. These figures are from before hydrogen was tethered to the anions in the melt. The channel's gap, which the barrier for electrons subtracts, is unchecked, as are the density, the permittivity and the bonds.", "properties": {}}, "caveats": ["By our own rule, a cell is partly crystallised if its cations' strongest Bragg peak is over half a perfect crystal's. Glassy ones have 0.15 to 0.4 of it, and some lie between.", "The hybrid's gaps of these glasses can miss those of real films by about 2 eV either way. Silica's is 9.9 eV against a measured 8.9 (Afanas'ev and Stesmans, 2000)."], "quench_ps": 14.7, "partly_crystallised": false, "density_g_cm3": 5.118, "optical_permittivity_zz": 4.016, "gap_ev": {"r2scan": 2.723, "hse06": 3.802, "dielectric_dependent_pbe0": 4.543, "dielectric_dependent_pbe0_with_vibrations": 3.989}, "cations": {"Nb": {"anions_around": 5.643, "median_bond_angstrom": 1.952}, "Sn": {"anions_around": 5.619, "median_bond_angstrom": 2.057}}, "largest_force_left_ev_angstrom": 0.059, "structure_from_learned_potential": {"lattice_angstrom": [[11.945, 0.0, 0.0], [0.0, 11.945, 0.0], [0.0, 0.0, 11.945]], "sites_fractional": [["Nb", 0.0522, 0.5209, 0.8648], ["O", 0.2533, 0.7359, 0.2116], ["O", 0.4535, 0.7611, 0.053], ["O", 0.1593, 0.0986, 0.4925], ["O", 0.8292, 0.2143, 0.6325], ["Nb", 0.4919, 0.2486, 0.841], ["Nb", 0.356, 0.4022, 0.3073], ["O", 0.5405, 0.1868, 0.9806], ["O", 0.5088, 0.1558, 0.2941], ["O", 0.6477, 0.7675, 0.905], ["O", 0.5911, 0.0356, 0.5095], ["Sn", 0.8859, 0.9273, 0.3382], ["Sn", 0.1758, 0.2709, 0.8264], ["O", 0.0227, 0.5007, 0.2091], ["O", 0.7906, 0.7025, 0.2389], ["O", 0.1072, 0.5006, 0.4309], ["O", 0.4597, 0.8606, 0.3518], ["O", 0.5201, 0.8479, 0.6113], ["O", 0.0983, 0.6486, 0.7949], ["Nb", 0.5206, 0.1919, 0.4404], ["O", 0.0412, 0.9052, 0.0643], ["O", 0.6925, 0.4908, 0.4241], ["Nb", 0.3505, 0.6796, 0.9521], ["Sn", 0.2653, 0.1395, 0.6132], ["O", 0.8175, 0.5129, 0.0885], ["O", 0.0422, 0.7759, 0.5709], ["O", 0.9162, 0.9492, 0.8829], ["O", 0.1565, 0.1984, 0.9771], ["O", 0.8644, 0.7352, 0.0056], ["O", 0.853, 0.3097, 0.9429], ["Sn", 0.875, 0.2924, 0.7807], ["Sn", 0.7558, 0.3637, 0.5423], ["O", 0.2365, 0.7745, 0.9307], ["O", 0.291, 0.0008, 0.9446], ["O", 0.0395, 0.2788, 0.3273], ["Sn", 0.6814, 0.9887, 0.1744], ["Nb", 0.7638, 0.0771, 0.5645], ["O", 0.8721, 0.5389, 0.3236], ["Sn", 0.5351, 0.5183, 0.4774], ["O", 0.1554, 0.1138, 0.1929], ["O", 0.6743, 0.1497, 0.1639], ["O", 0.6814, 0.2179, 0.4854], ["Sn", 0.8772, 0.7967, 0.594], ["Nb", 0.0027, 0.4281, 0.364], ["O", 0.3831, 0.6043, 0.8142], ["O", 0.2977, 0.7777, 0.6823], ["Nb", 0.7743, 0.6412, 0.4024], ["Sn", 0.7323, 0.4042, 0.9918], ["Sn", 0.1568, 0.6943, 0.6464], ["Sn", 0.5303, 0.0071, 0.6833], ["O", 0.6264, 0.3568, 0.1057], ["Sn", 0.1639, 0.5885, 0.1554], ["O", 0.5162, 0.1751, 0.7085], ["O", 0.2101, 0.5437, 0.6176], ["Sn", 0.7788, 0.6704, 0.8559], ["Sn", 0.5973, 0.8646, 0.4512], ["Nb", 0.8983, 0.61, 0.1716], ["O", 0.9, 0.5494, 0.8543], ["Sn", 0.4021, 0.8409, 0.2005], ["O", 0.073, 0.5539, 0.0122], ["O", 0.6791, 0.5408, 0.9063], ["O", 0.9541, 0.1502, 0.8162], ["O", 0.4377, 0.8122, 0.8433], ["O", 0.6995, 0.9161, 0.3215], ["O", 0.4221, 0.5391, 0.3604], ["O", 0.5272, 0.939, 0.1204], ["O", 0.9171, 0.9826, 0.6369], ["O", 0.2381, 0.4665, 0.2362], ["O", 0.0391, 0.7097, 0.1805], ["O", 0.0289, 0.3634, 0.7927], ["O", 0.854, 0.9589, 0.1744], ["O", 0.3762, 0.1648, 0.1092], ["O", 0.7172, 0.932, 0.0189], ["O", 0.6191, 0.6928, 0.4335], ["Sn", 0.1575, 0.1695, 0.3458], ["O", 0.3428, 0.2347, 0.8672], ["O", 0.9032, 0.3879, 0.4822], ["O", 0.2625, 0.3024, 0.6698], ["O", 0.1452, 0.1266, 0.7341], ["O", 0.6011, 0.4142, 0.6], ["O", 0.7435, 0.892, 0.5432], ["O", 0.7868, 0.4182, 0.7052], ["O", 0.8525, 0.0582, 0.431], ["O", 0.2841, 0.2752, 0.3673], ["O", 0.8783, 0.7821, 0.4157], ["O", 0.3541, 0.0116, 0.6983], ["O", 0.824, 0.6376, 0.5478], ["O", 0.3975, 0.1346, 0.5136], ["O", 0.461, 0.4048, 0.7792], ["O", 0.1221, 0.9102, 0.7675], ["Nb", 0.2485, 0.1011, 0.0612], ["Sn", 0.4661, 0.7116, 0.6993], ["O", 0.2126, 0.4396, 0.845], ["O", 0.6966, 0.0375, 0.6993], ["O", 0.8525, 0.7718, 0.7541], ["O", 0.0522, 0.9344, 0.3207], ["Nb", 0.8923, 0.8895, 0.0212], ["O", 0.6215, 0.6389, 0.7214], ["Sn", 0.1308, 0.8584, 0.1992], ["Nb", 0.5622, 0.8788, 0.9589], ["Sn", 0.6226, 0.4727, 0.7557], ["Nb", 0.0041, 0.0163, 0.7609], ["O", 0.4352, 0.5739, 0.6026], ["O", 0.4421, 0.3513, 0.1933], ["O", 0.5441, 0.9904, 0.8565], ["O", 0.2755, 0.9447, 0.1662], ["Nb", 0.5384, 0.2289, 0.1333], ["O", 0.488, 0.3459, 0.431], ["O", 0.6382, 0.3348, 0.8573], ["Sn", 0.2824, 0.9009, 0.811], ["Sn", 0.3192, 0.4668, 0.7116], ["O", 0.2978, 0.576, 0.0484]]}, "structure_after_r2scan": {"lattice_angstrom": [[11.513, -0.077, -0.103], [-0.077, 11.519, 0.001], [-0.103, 0.001, 12.296]], "sites_fractional": [["Nb", 0.0482, 0.5145, 0.8755], ["O", 0.2589, 0.738, 0.1977], ["O", 0.4715, 0.7779, 0.0477], ["O", 0.1401, 0.0924, 0.4918], ["O", 0.8221, 0.2181, 0.635], ["Nb", 0.501, 0.2291, 0.8437], ["Nb", 0.3263, 0.3876, 0.3254], ["O", 0.545, 0.2024, 0.9914], ["O", 0.5152, 0.1405, 0.2944], ["O", 0.6589, 0.809, 0.8926], ["O", 0.5945, 0.032, 0.4943], ["Sn", 0.8816, 0.925, 0.3384], ["Sn", 0.1748, 0.2685, 0.8181], ["O", 0.0465, 0.5115, 0.2384], ["O", 0.7842, 0.6902, 0.2454], ["O", 0.1685, 0.4203, 0.4145], ["O", 0.4541, 0.8526, 0.3419], ["O", 0.5092, 0.8508, 0.5999], ["O", 0.1003, 0.6458, 0.8084], ["Nb", 0.5114, 0.1832, 0.4354], ["O", 0.0459, 0.9207, 0.0563], ["O", 0.6847, 0.4733, 0.4179], ["Nb", 0.369, 0.6801, 0.9539], ["Sn", 0.2527, 0.1357, 0.6059], ["O", 0.8318, 0.5083, 0.0945], ["O", 0.0475, 0.7732, 0.5684], ["O", 0.904, 0.9376, 0.8791], ["O", 0.146, 0.2001, 0.9643], ["O", 0.851, 0.7445, 0.007], ["O", 0.8681, 0.3249, 0.9507], ["Sn", 0.856, 0.2938, 0.7907], ["Sn", 0.763, 0.3666, 0.5459], ["O", 0.2443, 0.7699, 0.9379], ["O", 0.2958, 0.0006, 0.9572], ["O", 0.0181, 0.2535, 0.3218], ["Sn", 0.6855, 0.0177, 0.1805], ["Nb", 0.7618, 0.0747, 0.5596], ["O", 0.8763, 0.5189, 0.3288], ["Sn", 0.5237, 0.5126, 0.4797], ["O", 0.1368, 0.1202, 0.175], ["O", 0.6849, 0.1857, 0.1729], ["O", 0.6768, 0.2212, 0.4824], ["Sn", 0.8776, 0.7888, 0.5864], ["Nb", 0.0191, 0.4038, 0.3706], ["O", 0.3963, 0.6073, 0.8169], ["O", 0.2964, 0.7815, 0.6935], ["Nb", 0.7718, 0.6252, 0.3976], ["Sn", 0.7325, 0.4079, 0.9941], ["Sn", 0.1515, 0.6938, 0.6629], ["Sn", 0.5129, 0.0177, 0.6634], ["O", 0.606, 0.3921, 0.0952], ["Sn", 0.1816, 0.5806, 0.1497], ["O", 0.521, 0.1861, 0.6969], ["O", 0.2017, 0.5395, 0.6249], ["Sn", 0.7744, 0.6843, 0.8526], ["Sn", 0.5911, 0.8586, 0.4424], ["Nb", 0.9059, 0.6041, 0.1869], ["O", 0.895, 0.556, 0.8672], ["Sn", 0.4113, 0.8532, 0.1891], ["O", 0.0795, 0.5386, 0.0224], ["O", 0.6717, 0.546, 0.9076], ["O", 0.9303, 0.1432, 0.8209], ["O", 0.4452, 0.8295, 0.8425], ["O", 0.6947, 0.9161, 0.3126], ["O", 0.3908, 0.5314, 0.3792], ["O", 0.5284, 0.9678, 0.116], ["O", 0.9111, 0.9807, 0.6317], ["O", 0.2473, 0.4329, 0.2035], ["O", 0.0359, 0.7172, 0.1723], ["O", 0.0228, 0.3626, 0.7928], ["O", 0.8578, 0.9652, 0.1798], ["O", 0.3669, 0.197, 0.1087], ["O", 0.7198, 0.9715, 0.022], ["O", 0.6106, 0.6797, 0.4332], ["Sn", 0.1393, 0.1291, 0.3355], ["O", 0.3448, 0.2203, 0.8599], ["O", 0.9238, 0.3868, 0.4923], ["O", 0.262, 0.3001, 0.6664], ["O", 0.1273, 0.1264, 0.7252], ["O", 0.6056, 0.4225, 0.6014], ["O", 0.7427, 0.8821, 0.5297], ["O", 0.7978, 0.433, 0.7022], ["O", 0.8554, 0.06, 0.4307], ["O", 0.2866, 0.2259, 0.3525], ["O", 0.8881, 0.7732, 0.4097], ["O", 0.3396, 0.0169, 0.7067], ["O", 0.8243, 0.6248, 0.5398], ["O", 0.3994, 0.1015, 0.5249], ["O", 0.4699, 0.3977, 0.788], ["O", 0.1129, 0.9044, 0.7788], ["Nb", 0.2414, 0.1151, 0.0579], ["Sn", 0.4686, 0.7203, 0.703], ["O", 0.2196, 0.4378, 0.8452], ["O", 0.6878, 0.0233, 0.6852], ["O", 0.8661, 0.7625, 0.7426], ["O", 0.0609, 0.9504, 0.3143], ["Nb", 0.8867, 0.9001, 0.0205], ["O", 0.631, 0.6498, 0.7284], ["Sn", 0.1312, 0.8662, 0.1875], ["Nb", 0.5659, 0.9152, 0.9533], ["Sn", 0.6285, 0.4731, 0.7554], ["Nb", 0.9909, 0.0126, 0.7603], ["O", 0.436, 0.5741, 0.6112], ["O", 0.4612, 0.3543, 0.2409], ["O", 0.5372, 0.0327, 0.8526], ["O", 0.2792, 0.961, 0.175], ["Nb", 0.5326, 0.2523, 0.1432], ["O", 0.4628, 0.3367, 0.4549], ["O", 0.6665, 0.3202, 0.8435], ["Sn", 0.2792, 0.9051, 0.8227], ["Sn", 0.3248, 0.4661, 0.7143], ["O", 0.3214, 0.5719, 0.0492]]}, "run_times": ["r²SCAN and HSE06 on the channel in our DFT code, 2 runs (3 to 12 atoms): 22 to 28 s each on 16 vCPUs (AMD EPYC, Intel Xeon).", "melt, quench and vibrations of the glass with PET-MAD, 6 runs (112 atoms): 1,135 to 2,497 s each on 4 vCPUs (AMD EPYC, Intel Xeon).", "r²SCAN relaxation of the glass in our DFT code, 6 runs (112 atoms): 429 to 969 s each on 16 vCPUs (AMD EPYC, Intel Xeon).", "levels of the glass in our DFT code, once with HSE06 and twice with dielectric-dependent PBE0, 6 runs (112 atoms): 413 to 642 s each on 16 vCPUs (AMD EPYC).", "melt and quench of the film with PET-MAD, 16 runs (124 atoms): 778 to 4,489 s each on 4 vCPUs (AMD EPYC, Intel Xeon).", "relaxation of the sheet on the film with PET-MAD and D3, 16 runs (160 atoms): 489 to 1,109 s each on 4 vCPUs (AMD EPYC).", "r²SCAN+rVV10 relaxation of the stack in our DFT code, 16 runs (160 atoms): 60 to 154 s each on 16 vCPUs (AMD EPYC, Intel Xeon)."]}